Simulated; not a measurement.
{"formula": "Ba3SeS2", "space_group": "P-3m1", "property": "Seebeck coefficient against doping and temperature", "of": {"carriers": "holes"}, "method": {"name": "Boltzmann equation at a constant relaxation time, on r²SCAN's bands with spin–orbit coupling and without rVV10", "program": "The DFT code and BoltzTraP2 26.3.1", "known_error": "In our only tests with gaps over 1 eV in r²SCAN, on three oxides and TiCoSb, whose gaps reach 2.2 eV, it fell short of all 14 measured coefficients, typically by a third. Our checks add no k-points between the lines that a note describes, so a value can occasionally be off by several times what they show, above all where many bands cross near an edge, as in a supercell."}, "notes": ["Each mass is that of one parabolic band with as many holes and the same conductivity or Seebeck coefficient.", "The values without an axis are for grains of all orientations side by side.", "While one sign of carrier conducts, the coefficient depends on how the relaxation time changes with energy, and not on its length. The second set of values has scattering in proportion to the density of states, which in doped crystals missed measurements by more, nearly always falling short, and sometimes had the wrong sign.", "Doping only moves the Fermi level in the static crystal's bands, which is crude at 10²¹ per cm³. Phonon drag and polarons are left out, and whether the crystal can be so doped or so heated isn't calculated.", "The remaining notes are on the crystal's structure and ground state.", "The gap in r²SCAN+rVV10 is typically 20 to 30% too narrow, by our tests."], "values": {"net_doping_per_cm3": [1e+18, 1e+19, 1e+20, 1e+21], "seebeck_coefficient_microvolt_per_K": {"300 K": [552, 359, 194, 97], "600 K": [702, 505, 314, 150], "900 K": [769, 570, 374, 189]}, "seebeck_coefficient_with_scattering_by_density_of_states_microvolt_per_K": {"300 K": [436, 245, 92, 17], "600 K": [576, 379, 192, 58], "900 K": [658, 460, 267, 101]}, "seebeck_coefficient_by_axis_microvolt_per_K": {"a": {"300 K": [552, 359, 196, 99], "600 K": [707, 510, 319, 155], "900 K": [773, 575, 379, 193]}, "c": {"300 K": [555, 360, 188, 90], "600 K": [689, 492, 300, 136], "900 K": [754, 556, 360, 176]}}, "conductivity_over_relaxation_time_1e18_per_ohm_m_s": {"300 K": [0.025, 0.25, 2.3, 18], "600 K": [0.019, 0.19, 1.9, 16], "900 K": [0.015, 0.15, 1.5, 13]}, "conductivity_over_relaxation_time_by_axis_1e18_per_ohm_m_s": {"a": {"300 K": [0.028, 0.27, 2.5, 21], "600 K": [0.021, 0.21, 2.1, 18], "900 K": [0.017, 0.17, 1.7, 15]}, "c": {"300 K": [0.021, 0.21, 2.0, 14], "600 K": [0.015, 0.15, 1.4, 11], "900 K": [0.011, 0.11, 1.1, 8.9]}}, "fermi_level_below_the_valence_band_top_eV": {"300 K": [-0.09, -0.03, 0.05, 0.16], "600 K": [-0.27, -0.15, -0.02, 0.13], "900 K": [-0.48, -0.3, -0.12, 0.08]}, "conductivity_mass_in_electron_masses": {"300 K": [1.1, 1.1, 1.2, 1.5], "600 K": [1.5, 1.5, 1.5, 1.8], "900 K": [1.9, 1.9, 1.9, 2.2]}, "seebeck_mass_in_electron_masses": {"300 K": [1.6, 1.6, 2.0, 3.5], "600 K": [2.5, 2.5, 2.6, 3.1], "900 K": [2.8, 2.8, 2.8, 2.9]}, "highest_power_factor_over_relaxation_time_1e10_W_per_m_K2_s": {"300 K": 17, "600 K": 36, "900 K": 46}, "doping_at_that_power_factor_per_cm3": {"300 K": 1e+21, "600 K": 1e+21, "900 K": 1e+21}, "seebeck_coefficient_at_that_power_factor_microvolt_per_K": {"300 K": 97, "600 K": 150, "900 K": 189}, "with_a_coefficient_of_at_least_100_microvolt_per_K": {"highest_power_factor_over_relaxation_time_1e10_W_per_m_K2_s": {"300 K": 17}, "doping_at_that_power_factor_per_cm3": {"300 K": 9e+20}, "seebeck_coefficient_at_that_power_factor_microvolt_per_K": {"300 K": 101}}, "gap_of_these_bands_eV": 2.33}, "structure": {"cell": {"a": 4.569, "c": 11.198}, "sites": [["Ba", "1a", 0, 0, 0], ["Ba", "2d", "1/3", "2/3", 0.3261], ["Se", "1b", 0, 0, 0.5], ["S", "2d", "1/3", "2/3", 0.8369]], "relaxed_in": "r²SCAN+rVV10", "starting_structure": "a calculated one from the Open Quantum Materials Database"}, "ground_state": {"method": "r²SCAN+rVV10", "program": "dft", "energy_above_hull_meV_per_atom": 4, "magnetic_order": "none"}, "notes_on_the_results": {"notes": ["The bands have a gap of 2.33 eV, against a gap of 2.43 eV without spin–orbit coupling.", "Within 0.3 eV of their top, the valence bands have maxima at Γ (one valley), at Γ (one valley, 0.05 eV lower), at M (3 valleys, 0.15 eV lower) and at Γ (one valley, 0.29 eV lower). Valleys with a barrier of under 15 meV between them count as one. Where two bands cross, the interpolation can make the crossing look like a valley.", "The sums count the calculated bands' states within 1.2 eV of the band edges, with BoltzTraP2's limit on the Fermi function's argument (fd._FD_XMAX) set to 60. For the second set, our script finds the mean squared velocity at each energy in bins of 0.005 meV, on up to eight randomly shifted k-meshes.", "BoltzTraP2 interpolated the bands from 512 k-points that symmetry leaves distinct, and misses further points near the edges by about 1 meV. The crystal's lattice planes lie up to 11.2 Å apart, so each k-point near a band edge was put on a line of 12 across the zone, at right angles to those planes. As a check, the sums were repeated with lines of half as many, and with a Fourier series that is smoother from one line to the next, each time with other random shifts. That changes the given tables of Seebeck coefficients and conductivities by 3% or less, with a coefficient's size taken as at least 86 μV/K and at most 500.", "The highest power factor is sought among the dopings of 10¹⁷ to 10²¹ per cm³ that give the coefficient the carriers' own sign, and leave the Fermi level within 0.5 eV of the gap. At 300, 600 and 900 K it is still rising at one of those limits. At 300 K its coefficient is under 100 μV/K in size, so the carriers' own conduction of heat would leave a poor thermoelectric."]}, "run_times": {"this_property": ["r²SCAN single point, 2 runs (6 atoms): 6 s (50 k-points) and 9 s (243 k-points) on 4 vCPUs (AMD EPYC).", "r²SCAN single point with band energies, 2 runs (6 atoms, 50 k-points): 7 s (bands at 20 k-points) and 13 s (bands at 52 k-points) on 4 vCPUs (AMD EPYC).", "r²SCAN+SOC single point with band energies, 3 runs (6 atoms, 50 k-points): from 6 s (bands at 31 k-points) to 14 s (bands at 128 k-points) on 16 vCPUs (AMD EPYC), summing to 30 s.", "r²SCAN+SOC single point with band energies, 2 runs (6 atoms, 50 k-points, bands at 158 k-points): 60 to 87 s each on 4 vCPUs (Intel Xeon).", "BoltzTraP2, band interpolation and Boltzmann transport, 3 runs (6 atoms, 10 bands): from 14 s to 15 s (both of those: 512 irreducible k-points) on 4 vCPUs (Intel Xeon), summing to 43 s.", "BoltzTraP2, band interpolation and search for valleys (6 atoms, 10 bands, 202 irreducible k-points): 3 s on 4 vCPUs (AMD EPYC).", "Together these used 23 vCPU-minutes."]}}